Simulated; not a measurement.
{"formula": "La2Zn4Ga3Al", "space_group": "P-4m2", "property": "relaxed structure and formation energy", "method": {"name": "r²SCAN", "program": "dft", "known_error": "On alloys and other crystals with few anions or none in our tests, it missed measured formation enthalpies by 0.05 eV per atom and volumes by 1.5% on average. Its competing phases and elements may have used one too. Put on one zero, their energies agreed within 0.13 meV per atom in nine of ten, but about one magnetic run in fifty ended in another state."}, "notes": ["A learned potential took the relaxation's first steps, and DFT finished it. No distortion of lower symmetry was looked for, except any that an order of spins or orbitals brings, so the crystal may be unstable against one.", "The hull is built from a list of measured and predicted phases of these elements, in the same method. Most of those were relaxed by a learned potential and then loosely by DFT, which in a few left the potential's cell as it was.", "The states at the Fermi level are averaged over about 0.1 eV.", "A label such as Zn1 counts that element's sites, in the structure's order.", "Our list of phases has no other structure of this formula, so none was compared."], "structure": {"cell": {"a": 4.273, "c": 10.69}, "sites": [["La", "2g", 0, 0.5, 0.2459], ["Zn", "1a", 0, 0, 0], ["Zn", "1b", 0.5, 0.5, 0], ["Zn", "2g", 0, 0.5, 0.6361], ["Ga", "1c", 0.5, 0.5, 0.5], ["Ga", "2g", 0, 0.5, 0.8685], ["Al", "1d", 0, 0, 0.5]], "relaxed_in": "r²SCAN", "before_relaxation": {"source": "a calculated one from the Alexandria database", "space_group": "P-4m2", "cell": {"a": 4.318, "c": 10.689}, "sites": [["La", "2g", 0, 0.5, 0.2472], ["Zn", "1a", 0, 0, 0], ["Zn", "1b", 0.5, 0.5, 0], ["Zn", "2g", 0, 0.5, 0.6354], ["Ga", "1c", 0.5, 0.5, 0.5], ["Ga", "2g", 0, 0.5, 0.8674], ["Al", "1d", 0, 0, 0.5]]}}, "values": {"formation_energy_eV_per_atom": -0.561, "energy_above_hull_meV_per_atom": 9, "cohesive_energy_eV_per_atom": 3.15, "band_gap_eV": 0.0, "states_at_fermi_level_per_eV_per_atom": 0.29, "unenhanced_sommerfeld_coefficient_mJ_per_K2_per_mol_of_atoms": 0.68, "density_g_per_cm3": 6.6, "volume_Å3_per_atom": 19.52, "magnetic_order": "none", "dimensions_of_bonding": 3, "is_polar": false, "nearest_neighbours_Å": {"Zn–Ga": 2.48, "Zn–Al": 2.58, "La–Ga": 3.26}, "neighbours": {"La": "6 Ga (4 at 3.26 and 2 at 3.46 Å), 8 Zn (4 at 3.27 and 4 at 3.39 Å) and 2 Al at 3.46 Å", "Zn1 and Zn2": "4 Ga at 2.56 Å, 4 Zn at 3.02 Å and 4 La at 3.39 Å [distorted cuboctahedron]", "Zn3": "3 Ga (1 at 2.48 and 2 at 2.58 Å), 2 Al at 2.58 Å and 4 La at 3.27 Å", "Ga1": "4 Zn at 2.58 Å, 4 Al at 3.02 Å and 4 La at 3.46 Å [distorted cuboctahedron]", "Ga2": "5 Zn (1 at 2.48 and 4 at 2.56 Å) and 4 La at 3.26 Å", "Al": "4 Zn at 2.58 Å, 4 Ga at 3.02 Å and 4 La at 3.46 Å [distorted cuboctahedron]"}, "lowest_mixture_of_other_formulas": [{"formula": "LaZn2Ga2", "space_group": "I4/mmm", "share_of_atoms": 0.75, "formation_energy_eV_per_atom": -0.59, "structure_is_from": "Alexandria"}, {"formula": "LaZn2Al2", "space_group": "I4/mmm", "share_of_atoms": 0.25, "formation_energy_eV_per_atom": -0.507, "structure_is_from": "the Materials Project"}], "energy_above_that_mixture_meV_per_atom": 9}, "notes_on_the_results": {"notes": ["The formation energy is relative to double hcp La, hcp Zn, α-Ga and fcc Al.", "No lower state came from starting with parallel spins."]}, "run_times": {"relaxation_and_ground_state": ["The learned potential PET-MAD, first guess at the structure, which DFT may not use (10 atoms): 11 s on 4 vCPUs (Intel Xeon).", "r²SCAN single point, 5 runs (10 atoms): from 13 s (192 k-points, light settings) to 28 s (192 k-points, spin-polarised, light settings) on 4 vCPUs (AMD EPYC), summing to 1.8 min.", "r²SCAN relaxation (10 atoms, 196 k-points, 5 steps): 26 s on 4 vCPUs (AMD EPYC).", "r²SCAN relaxation (10 atoms, 432 k-points, 5 steps): 16 s on 16 vCPUs (AMD EPYC).", "r²SCAN single point with band energies (10 atoms, 256 k-points, bands at 130 k-points): 19 s on 16 vCPUs (AMD EPYC).", "Together these used 19 vCPU-minutes."]}}